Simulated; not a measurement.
{"formula": "CrF4", "space_group": "C2/c", "property": "phonon spectrum", "method": {"name": "harmonic phonons by finite displacements in r²SCAN+U+rVV10", "program": "The DFT code for the forces and phonopy 4.13 for the interpolation, with our own scripts for the force constants and sums", "known_error": "In our tests of r²SCAN on magnetic insulators, mostly with a U, the highest optical frequency at Γ, without any longitudinal shift, was typically 1% from the measured one and at worst 35% (17 crystals), and the entropy, which lacks the spins' part, up to 22% too low (4)."}, "notes": ["The force constants are from frozen waves at 6 distinct wavevectors, on a superlattice that is at least 14 Å across.", "The LO–TO splitting is from Born charges and ε∞ found by perturbation theory with PBEsol+U, on the crystal as relaxed in PBEsol+U, with a U of 2.8 eV on Cr, so the longitudinal modes and the highest frequency are less sure than the rest.", "The sums over the modes are given whether or not the crystal survives to each temperature, and leave out anharmonicity, thermal expansion and the spins' part.", "An instability between the calculated wavevectors could be missed, as could a weak one to a uniform strain.", "The Debye temperature is that of a Debye spectrum with the same mean frequency, and can lie far from the usual one, which rests on the sound waves.", "The dispersion's lines are in the reciprocal axes of the conventional cell, and run from Γ up to the wave that doubles the primitive cell. A point with * is interpolated, which is least sure for the lowest branches, and can make a real mode imaginary. At ζ = 0 the longitudinal modes have their shift for that direction. Only the lowest and the highest modes are listed, and … stands for the rest.", "Wavevectors q are in the reciprocal axes of the conventional cell.", "The remaining notes are on the crystal's structure and ground state.", "In our tests on five chlorides and bromides, the gap in r²SCAN with a U was up to 1.5 eV too narrow. We have tested no fluoride, whose gap may be several eV too narrow.", "r²SCAN+U+rVV10 can choose the wrong magnetic order, or give one to a crystal that really has none."], "values": {"has_imaginary_modes": false, "highest_frequency_cm-1": 825, "optical_frequencies_at_gamma_cm-1": [66, 67, 72, 93, 100, 100, 106, 108, 109, 113, 115, 115, 121, 127, 130, 133, 135, 144, 146, 152, 154, 158, 159, 171, 175, 176, 179, 180, 180, 184, 190, 191, 191, 192, 196, 198, 204, 213, 219, 223, 223, 226, 229, 236, 243, 245, 246, 247, 257, 261, 262, 265, 269, 276, 278, 283, 288, 293, 296, 296, 298, 301, 303, 305, 307, 311, 312, 320, 330, 342, 347, 350, 350, 353, 358, 361, 367, 372, 388, 397, 414, 422, 423, 475, 480, 483, 494, 496, 496, 496, 501, 501, 509, 513, 527, 536, 585, 591, 598, 601, 618, 736, 737, 738, 742, 742, 745, 748, 749, 771, 772, 775, 777, 786, 797, 799, 822], "frequencies_at_zone_boundary_cm-1": {"q = (1/2, 1/2, 0)": [31, 44, 46, 55, 59, 77, 89, 91, 98, 108, 114, 115, 115, 117, 117, 121, 124, 125, 133, 138, 141, 142, 144, 148, 158, 166, 168, 171, 176, 182, 184, 184, 185, 186, 188, 192, 195, 199, 199, 206, 211, 220, 222, 224, 231, 232, 232, 241, 244, 247, 248, 258, 263, 264, 269, 270, 270, 278, 287, 290, 292, 296, 298, 301, 303, 303, 305, 308, 311, 311, 322, 331, 341, 348, 351, 352, 354, 357, 361, 366, 374, 389, 396, 414, 422, 423, 475, 480, 485, 494, 496, 496, 499, 501, 501, 509, 513, 530, 580, 584, 588, 601, 612, 612, 733, 738, 740, 744, 748, 750, 766, 766, 769, 771, 775, 782, 786, 798, 822, 823], "q = (1, 0, 0)": [36, 43, 44, 62, 62, 70, 79, 103, 104, 108, 108, 111, 113, 113, 118, 121, 126, 128, 130, 136, 141, 143, 146, 159, 160, 165, 167, 174, 175, 175, 183, 186, 188, 190, 191, 191, 192, 195, 201, 206, 208, 220, 222, 225, 227, 230, 233, 236, 244, 247, 248, 255, 260, 264, 269, 273, 276, 276, 286, 287, 291, 299, 299, 300, 304, 307, 309, 310, 310, 310, 319, 330, 340, 349, 350, 352, 356, 357, 361, 367, 373, 388, 397, 414, 423, 423, 475, 481, 484, 492, 496, 496, 497, 501, 501, 506, 513, 541, 551, 593, 597, 600, 614, 621, 738, 740, 743, 744, 752, 759, 761, 769, 772, 773, 774, 777, 783, 798, 819, 823], "q = (1, 0, 1/2)": [56, 56, 67, 67, 76, 76, 102, 102, 109, 109, 118, 118, 122, 122, 127, 127, 138, 138, 140, 140, 145, 145, 151, 151, 153, 153, 164, 164, 172, 172, 178, 178, 186, 186, 188, 188, 194, 194, 206, 206, 214, 214, 221, 221, 228, 228, 236, 236, 250, 250, 258, 258, 262, 262, 272, 272, 276, 276, 281, 281, 296, 296, 300, 300, 302, 302, 321, 321, 324, 324, 336, 336, 352, 352, 362, 362, 374, 374, 391, 391, 393, 393, 402, 402, 409, 409, 420, 420, 432, 432, 479, 479, 501, 501, 517, 517, 586, 586, 592, 592, 615, 615, 635, 635, 740, 740, 750, 750, 753, 753, 764, 764, 773, 773, 782, 782, 793, 793, 803, 803], "q = (0, 0, 1/2)": [56, 56, 59, 59, 76, 76, 105, 105, 110, 110, 115, 115, 121, 121, 130, 130, 135, 135, 142, 142, 144, 144, 148, 148, 154, 154, 164, 164, 169, 169, 177, 177, 181, 181, 192, 192, 194, 194, 204, 204, 218, 218, 221, 221, 225, 225, 239, 239, 247, 247, 258, 258, 261, 261, 272, 272, 277, 277, 284, 284, 295, 295, 297, 297, 302, 302, 321, 321, 326, 326, 335, 335, 350, 350, 363, 363, 373, 373, 390, 390, 394, 394, 402, 402, 410, 410, 420, 420, 432, 432, 480, 480, 500, 500, 517, 517, 586, 586, 601, 601, 614, 614, 644, 644, 736, 736, 741, 741, 745, 745, 751, 751, 775, 775, 785, 785, 790, 790, 806, 806], "q = (1/2, 1/2, 1/2)": [60, 64, 70, 72, 74, 77, 95, 96, 110, 113, 113, 117, 122, 127, 127, 130, 132, 135, 139, 145, 145, 146, 147, 151, 152, 153, 161, 167, 171, 171, 174, 179, 180, 185, 191, 191, 192, 193, 204, 205, 214, 218, 221, 223, 227, 229, 236, 238, 249, 249, 258, 258, 262, 266, 270, 272, 274, 276, 281, 283, 296, 296, 301, 301, 302, 303, 320, 322, 324, 325, 334, 336, 350, 352, 360, 362, 374, 374, 391, 391, 395, 395, 401, 402, 409, 410, 420, 420, 432, 433, 479, 480, 501, 501, 516, 517, 586, 593, 598, 599, 607, 610, 624, 640, 734, 735, 742, 742, 754, 759, 761, 765, 771, 774, 782, 783, 789, 797, 801, 806]}, "dispersion_cm-1": {"(ζ, 0, 0)": {"ζ = 0": [0, 0, 0, 66, 67, 72, 93, 100, 100, 106, 108, 109, 113, 115, 115, 121, 127, "…", 786, 791, 797, 817, 822], "ζ = 1/2*": [25, 28, 38, 58, 67, 71, 90, 99, 101, 104, 109, 110, 115, 116, 117, "…", 782, 786, 798, 820, 821], "ζ = 1": [36, 43, 44, 62, 62, 70, 79, 103, 104, 108, 108, 111, 113, 113, 118, "…", 777, 783, 798, 819, 823]}, "(0, ζ, 0)": {"ζ = 0": [0, 0, 0, 66, 67, 72, 93, 100, 100, 106, 108, 109, 113, 115, 115, 121, 127, "…", 778, 797, 799, 815, 822], "ζ = 1/2*": [29, 36, 50, 58, 65, 69, 88, 92, 99, 110, 112, 114, 114, 115, 119, "…", 782, 785, 798, 817, 825], "ζ = 1": [36, 43, 44, 62, 62, 70, 79, 103, 104, 108, 108, 111, 113, 113, 118, "…", 777, 783, 798, 819, 823]}, "(0, 0, ζ)": {"ζ = 0": [0, 0, 0, 66, 67, 72, 93, 100, 100, 106, 108, 109, 113, 115, 115, 121, 127, "…", 785, 786, 797, 803, 822], "ζ = 1/4*": [24, 29, 70, 70, 83, 85, 91, 95, 98, 104, 111, 113, 114, 120, 127, "…", 786, 790, 793, 801, 817], "ζ = 1/2": [57, 57, 59, 59, 76, 76, 105, 105, 110, 110, 115, 115, 121, 121, 129, 129, 135, 135, 142, 142, 144, 144, 148, 148, 154, 154, 164, 164, 169, 169, "…", 751, 751, 775, 775, 785, 785, 790, 790, 806, 806]}}, "density_of_states": {"bin_width_cm-1": 50, "percent_of_modes": [1, 5, 13, 12, 10, 11, 8, 8, 4, 4, 4, 2, 3, 0, 4, 8, 2]}, "mean_frequency_cm-1": 345, "mean_frequency_by_element_cm-1": {"Cr": 370, "F": 339}, "debye_temperature_of_the_mean_frequency_K": 662, "widest_gap_cm-1": 58, "branch_groups": [{"branches": 104, "range_cm-1": [0, 675], "kinetic_energy_percent": {"F": 81, "Cr": 19}}, {"branches": 16, "range_cm-1": [733, 825], "kinetic_energy_percent": {"F": 72, "Cr": 28}}], "zero_point_energy_meV_per_atom": 64.2, "vibrational_free_energy_meV_per_atom": {"50 K": 64, "100 K": 62, "200 K": 52, "298 K": 34, "600 K": -57, "1000 K": -233}, "vibrational_entropy_J_per_K_mol_atoms": {"50 K": 1.4, "100 K": 5.4, "200 K": 13.8, "298 K": 20.9, "600 K": 35.9, "1000 K": 48.1}, "isochoric_heat_capacity_J_per_K_mol_atoms": {"50 K": 3.1, "100 K": 8.7, "200 K": 15.8, "298 K": 19.4, "600 K": 23.2, "1000 K": 24.3}, "isochoric_specific_heat_at_298_K_J_per_g_K": 0.757, "mean_on_site_force_constant_N_per_m": {"Cr": 596, "F": 178}, "rms_displacement_along_one_axis_at_298_K_Å": {"Cr": 0.09, "F": 0.12}, "rms_displacement_along_one_axis_at_0_K_Å": {"Cr": 0.04, "F": 0.064}, "rms_displacement_by_axis_at_298_K_Å": {"Cr": {"a": 0.094, "b": 0.097, "c": 0.076}, "F": {"a": 0.123, "b": 0.122, "c": 0.113}}}, "structure": {"cell": {"a": 14.182, "b": 9.485, "c": 7.118, "beta": 102.51}, "sites": [["Cr", "8f", 0.0028, 0.2398, 0.4971], ["Cr", "8f", 0.1913, 0.4978, 0.6156], ["F", "4e", 0, 0.3174, 0.25], ["F", "4e", 0, 0.8222, 0.25], ["F", "8f", 0.0664, 0.1008, 0.103], ["F", "8f", 0.0669, 0.4106, 0.6058], ["F", "8f", 0.109, 0.3503, -0.0011], ["F", "8f", 0.1143, 0.1683, 0.5101], ["F", "8f", 0.1855, 0.4298, 0.3617], ["F", "8f", 0.2098, 0.0976, 0.8906], ["F", "8f", 0.2443, 0.346, 0.7133]], "relaxed_in": "r²SCAN+U+rVV10 (U = 1 eV on Cr)", "starting_structure": "a measured one from the Crystallography Open Database"}, "ground_state": {"method": "r²SCAN+U+rVV10", "program": "dft", "energy_above_hull_meV_per_atom": 0, "magnetic_order": "antiferromagnetic"}, "notes_on_the_results": {"notes": ["The optical frequencies at Γ are without the shift of the longitudinal modes, which takes none above the highest.", "The zone's boundary is listed only where a wave doubles the cell. The softest mode there has 59% of its kinetic energy on F and 41% on Cr, and moves the atoms mostly along c.", "The forces are those of its calculated antiferromagnetic order at 0 K.", "The remaining notes are on the crystal's structure and ground state.", "Its volume ends 6% smaller than in the measured structure from which it began. The calculation leaves out thermal and zero-point expansion."]}, "run_times": {"this_property": ["r²SCAN+U+rVV10 single point, 274 runs (spin-polarised): from 48 s (40 atoms, 64 k-points) to 11 min (80 atoms, 32 k-points) on 16 vCPUs, summing to 12 h.", "PBEsol+U single point, 2 runs (40 atoms, 24 k-points, spin-polarised): 18 s each on 16 vCPUs (AMD EPYC).", "PBEsol+U search for the lowest filling of the orbitals (40 atoms, 6 k-points, spin-polarised, light settings): 2.2 min on 4 vCPUs (AMD EPYC).", "PBEsol+U relaxation, 3 runs (40 atoms, spin-polarised): from 21 s (24 k-points, 2 steps) to 60 s (24 k-points, 11 steps) on 16 vCPUs (AMD EPYC), summing to 2.1 min.", "PBEsol+U single point with band energies, 2 runs (40 atoms, 75 k-points, spin-polarised): 88 s (bands at 100 k-points) and 1.7 min (bands at 120 k-points) on 16 vCPUs (AMD EPYC).", "PBEsol+U DFPT permittivity and Born charges with their ground state (40 atoms, 45 k-points, further k-points of its own for the field's response, spin-polarised): 3.8 min on 16 vCPUs (AMD EPYC).", "phonopy, phonon spectrum and thermal properties from given force constants (40 atoms): 16 s on 4 vCPUs (AMD EPYC).", "phonopy, phonon density of states from given force constants (40 atoms): 6 s on 4 vCPUs (AMD EPYC).", "phonopy, phonon dispersion from given force constants (40 atoms): 3 s on 4 vCPUs (AMD EPYC).", "Together these used 198 vCPU-hours."]}}